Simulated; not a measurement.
{"formula": "ScPdPt6", "space_group": "P4/mmm", "property": "electric field gradients and quadrupole couplings", "method": {"name": "r²SCAN", "program": "our DFT code", "known_error": "These runs use's own PAW data, which differ from the ground state's."}, "notes": ["The gradients are for atoms at rest. Vzz is the tensor's principal value of largest size. A coupling is the size of eQVzz/h, for the isotope's tabulated quadrupole moment Q (Stone, IAEA, INDC(NDS)-0833, 2021). A site's number counts its element's sites in the structure's order.", "Spin–orbit coupling is left out, which can move the gradients at and beside Pt. In our tests it moved some heavy elements' by next to nothing, and Bi's in Bi₂Se₃ by over half."], "caution": "Some of these results are doubtful; see the notes after them.", "structure": {"cell": {"a": 3.932, "c": 8.009}, "sites": [["Sc", "1a", 0, 0, 0], ["Pd", "1b", 0, 0, 0.5], ["Pt", "1c", 0.5, 0.5, 0], ["Pt", "1d", 0.5, 0.5, 0.5], ["Pt", "4i", 0, 0.5, 0.2493]], "relaxed_in": "r²SCAN", "starting_structure": "a calculated one from the Alexandria database"}, "values": {"sites": {"Sc": {"Vzz_1e21_V_per_m2": -0.91, "asymmetry": 0.0, "isotope": "45Sc", "quadrupole_coupling_size_MHz": 4.82, "highest_NQR_line_MHz": 1.03}, "Pd": {"Vzz_1e21_V_per_m2": -4.69, "asymmetry": 0.0, "isotope": "105Pd", "quadrupole_coupling_size_MHz": 74.8, "highest_NQR_line_MHz": 22.5}, "Pt1": {"Vzz_1e21_V_per_m2": -13.3, "asymmetry": 0.0, "Vzz_axis": "along c"}, "Pt2": {"Vzz_1e21_V_per_m2": 2.07, "asymmetry": 0.0, "Vzz_axis": "along c"}, "Pt3": {"Vzz_1e21_V_per_m2": -2.46, "asymmetry": 0.91, "Vzz_axis": "at right angles to c"}}}, "ground_state": {"method": "r²SCAN", "program": "our DFT code", "energy_above_hull_meV_per_atom": 5, "magnetic_order": "none"}, "notes_on_the_results": {"notes": ["At Pt2, a coarser mesh of k-points changes the gradient by 6%.", "By Löwdin's projections in our DFT code, Pt1's d orbitals hold 8.97 electrons, and dxy + dx²−y² − (dxz + dyz)/2 − dz² is +0.09, with z along the axis of Vzz; Pt2's d orbitals hold 8.96 electrons, and dxy + dx²−y² − (dxz + dyz)/2 − dz² is +0.06, with z along the axis of Vzz; Pt3's d orbitals hold 8.97 electrons, and dxy + dx²−y² − (dxz + dyz)/2 − dz² is +0.08, with z along the axis of Vzz. These counts move charge from anions to cations, so they compare only between sites with like neighbours, and to about 0.03 electron. A positive imbalance makes Vzz more positive, but uneven p orbitals, which aren't counted, often outweigh it.", "The gradient at Pd, Pt1, Pt2 and Pt3 is what is left of large parts that cancel. In our repeats of gradients over 0.3 × 10²¹ V/m² that passed our other checks, our DFT code's and VASP's sizes differed by over a quarter at 3 of 36 sites of Pd.", "At Sc and Pd, a coarser mesh of k-points may change the gradient by up to a quarter, or by 0.04 × 10²¹ V/m² where it is small.", "We haven't compared a gradient at Pt1, Pt2 and Pt3 with measurement, so the known error doesn't cover it.", "Where the asymmetry is near 1, Vzz's sign and axis say little."]}, "run_times": {"this_property": ["Our DFT code, r²SCAN single point with electric field gradients (8 atoms, 3,150 k-points): 76 s on 4 vCPUs (Intel Xeon).", "Our DFT code, r²SCAN single point with electric field gradients on a coarser k-mesh as a check (8 atoms, 1,536 k-points): 36 s on 4 vCPUs (Intel Xeon).", "Our DFT code, r²SCAN single point (8 atoms, 726 k-points): 24 s on 4 vCPUs (AMD EPYC).", "Together these used 9.1 vCPU-minutes."]}}